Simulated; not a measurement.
{"formula": "Ca2AuZn7", "space_group": "P-4m2", "property": "vacancy", "of": {"defect": "Au vacancy", "charge": 0}, "method": {"name": "r²SCAN supercell, relaxed in a fixed cell", "program": "dft", "known_error": "In 25 pure metals the vacancy's energy was 0.3 eV from the measured one on average and up to 1.1 eV off; no alloy or metallic compound was checked, and of magnetic compounds only two oxides, whose O vacancies were 0.3 and 0.9 eV too high."}, "notes": ["The values leave out spin–orbit coupling."], "structure": {"cell": {"a": 4.146, "c": 10.918}, "sites": [["Ca", "2g", 0, 0.5, 0.2538], ["Au", "1a", 0, 0, 0], ["Zn", "1b", 0.5, 0.5, 0], ["Zn", "1c", 0.5, 0.5, 0.5], ["Zn", "1d", 0, 0, 0.5], ["Zn", "2g", 0, 0.5, 0.6328], ["Zn", "2g", 0, 0.5, 0.8583]], "relaxed_in": "r²SCAN", "starting_structure": "a calculated one from the Alexandria database"}, "values": {"formation_energy_with_its_atom_put_in_its_element_eV": null, "element_as": null, "change_of_net_moment_muB": null}, "ground_state": {"method": "r²SCAN", "program": "dft", "energy_above_hull_meV_per_atom": 60, "magnetic_order": "none"}, "notes_on_the_results": {"notes": ["Its energy isn't settled. One Zn lies 6.6 Å away, about as far as the supercell reaches, yet its bond to one Au, which is 4.1 Å from the defect, goes from 2.97 to 4.96 Å. So the distortion may be that of the defect and its copies together, and a lone one's may differ. In a supercell of 50 atoms that repeats every 9.3 Å, the calculation gave 1.27 eV for the vacancy, against fcc Au (space group Fm-3m). The vacancy is set against the supercell relaxed without it, which lies 0.03 eV above the undistorted crystal. A lone vacancy's energy in this crystal may be very different, so nothing here counts as a value. A learned potential (PET-OMat) gave DFT its first guess."]}, "run_times": {"this_property": ["The learned potential PET-OMat, relaxations of a supercell with a vacancy (49 atoms, 1 defect position): 70 s on 16 vCPUs (AMD EPYC).", "r²SCAN relaxation in a fixed cell, 3 runs (18 k-points): from 90 s (50 atoms, 5 steps) to 2.7 min (49 atoms, 8 steps) on 16 vCPUs (Intel Xeon), summing to 5.8 min.", "r²SCAN single point, 4 runs: from 88 s (49 atoms, 18 k-points) to 7.9 min (49 atoms, 196 k-points) on 16 vCPUs (Intel Xeon), summing to 19 min.", "r²SCAN single point (10 atoms, 90 k-points): 35 s on 4 vCPUs (Intel Xeon).", "Together these used 6.9 vCPU-hours.", "Its runs, timed or not, include those on the perfect crystal, but not any shared ones behind its element's energy."]}}